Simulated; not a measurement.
{"formula": "Ba3RuN3", "space_group": "P6_3/m", "property": "band gap", "method": {"name": "HSE06, without phonons or spin–orbit coupling", "program": "dft", "known_error": "In our one test on a magnet of a 4d or 5d metal HSE06's gap was about 2 eV wider than the measured one, and in 44 magnetic insulators of 3d metals it missed by 0.7 eV on average."}, "notes": ["Whether the gap is direct is judged in the zone of the magnetic cell, which is twice as large as the crystal's primitive cell and folds its bands.", "An atomic sphere holds only a third to three quarters of a 4d or 5d ion's spin.", "The remaining notes are on the crystal's structure and ground state.", "r²SCAN can give a metal moments that are too large, or that the real one lacks, and can choose the wrong order."], "caution": "Some of these results are doubtful; see the notes after them.", "values": {"band_gap_eV": 0.34, "gap_type": "indirect", "least_direct_gap_eV": 0.5, "sizes_of_the_largest_moments_within_atomic_spheres_μB": {"Ru": 0.72, "N": 0.2}}, "structure": {"cell": {"a": 8.23, "c": 5.554}, "sites": [["Ba", "6h", 0.362, 0.0935, 0.25], ["Ru", "2c", "1/3", "2/3", 0.25], ["N", "6h", 0.1201, 0.6859, 0.25]], "relaxed_in": "r²SCAN", "starting_structure": "a calculated one from the Materials Project"}, "ground_state": {"method": "r²SCAN", "program": "dft", "energy_above_hull_meV_per_atom": 0, "band_gap_eV": 0.0, "magnetic_order": "antiferromagnetic"}, "notes_on_the_results": {"notes": ["HSE06 can hold up moments and open a false gap in a compound of a 4d or 5d metal that is really a metal, as many ruthenates and molybdates are.", "The remaining notes are on the crystal's structure and ground state.", "The ground state's bands, in r²SCAN, touch or overlap only slightly, and that functional can close a real gap.", "The ground state leaves out spin–orbit coupling, which is strong on Ru, and can change or remove the moments, and with them the order and any gap."]}, "run_times": {"this_property": ["HSE06 single point with band energies, 6 runs (28 atoms, 24 k-points, spin-polarised): from 9.8 min (bands at 2 k-points) to 28 min (bands at 15 k-points) on 32 vCPUs (AMD EPYC), summing to 1.9 h.", "PBEsol+U single point, 4 runs (28 atoms, 9 k-points, spin-polarised): 12 to 40 s each on 4 vCPUs (AMD EPYC), summing to 1.8 min.", "PBEsol+U search for the lowest filling of the orbitals (28 atoms, 9 k-points, spin-polarised, light settings): 19 s on 4 vCPUs (AMD EPYC).", "Together these used 62 vCPU-hours."]}}